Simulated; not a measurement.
{"formula": "Zr2Ni3CuIn2", "space_group": "P3m1", "property": "optical response and colour of a metal", "method": {"name": "r²SCAN", "program": "dft", "known_error": "In our tests on 21 metals, its reflectance near 633 nm missed the measured one by 4 percentage points in the median, but by 19 to 28 in copper, TiN and AuAl₂, and in an earlier test by 38 in VN."}, "notes": ["The spectrum is that of independent particles, without local fields or spin–orbit coupling. The free electrons' damping isn't calculated, but taken as 0.1 eV. The transitions between bands are smeared by 0.1 eV, and their lifetimes, which would smooth peaks and dips, are left out.", "A reflectance is a flat surface's at normal incidence, and the colour is that of its mirror reflection in daylight. They and ε are means over polarisations. The film is free-standing and has that mean ε, and the sunlight is AM1.5G. The sphere is far smaller than the wavelength, and a value for a range is a mean over photon energy.", "The lowest plasmon is taken as the first energy at which ε₁ rises through zero with an ε₂ under 2, or under 5 if that zero is sharp. The strongest peak of energy loss can lie far higher. Over 8 eV ε₁ often grazes zero, so the plasmon can be many eV wide, and another zero could have counted. Its energy hasn't been tested against measurement."], "values": {"unscreened_plasma_energy_of_free_electrons_eV": 3.56, "least_unscreened_plasma_energy_over_polarisations_eV": 2.58, "polarisation_of_plasmon_and_onset": "across c", "lowest_plasmon_eV": 13.57, "interband_onset_eV": null, "reflectance_percent": {"450 nm": 49, "550 nm": 50, "633 nm": 45, "650 nm": 43}, "permittivity_at_633_nm": {"ε1": 13, "ε2": 16}, "interband_ε2": {"0.5 eV": 45, "0.75 eV": 41, "1 eV": 23, "1.25 eV": 17, "1.5 eV": 12, "2 eV": 18, "3 eV": 18, "5 eV": 8.7}, "colour_CIELAB": {"L*": 76, "a*": -3, "b*": 0, "C*": 3}, "sunlight_absorbed_by_an_opaque_piece_percent": 48, "daylight_through_a_10_nm_film_percent": 22, "width_of_hyperbolic_range_eV": 0.0, "absorption_of_a_small_sphere_in_water_um2_per_um3": {"400 to 700 nm": 11, "700 to 1350 nm": 7.4}, "mean_interband_ε2_from_800_to_2500_nm": 27}, "structure": {"cell": {"a": 4.318, "c": 7.981}, "sites": [["Zr", "1a", 0, 0, 0], ["Zr", "1b", "1/3", "2/3", 0.4874], ["Ni", "1a", 0, 0, 0.3337], ["Ni", "1a", 0, 0, 0.6558], ["Ni", "1b", "1/3", "2/3", 0.1484], ["Cu", "1b", "1/3", "2/3", 0.8351], ["In", "1c", "2/3", "1/3", 0.2436], ["In", "1c", "2/3", "1/3", 0.7322]], "relaxed_in": "r²SCAN", "starting_structure": "a calculated one from the Open Quantum Materials Database"}, "ground_state": {"method": "r²SCAN", "program": "dft", "energy_above_hull_meV_per_atom": 20, "magnetic_order": "none"}, "notes_on_the_results": {"notes": ["The free electrons' plasma energy is 3.56 eV (4.0 across c and 2.6 along c). The plasmon is given for light polarised across c, where the crystal conducts best. That polarisation's ε₁ first rises through zero at 1.39 eV, but with an ε₂ of 14 that is too damped to count as a plasmon. The lowest zero that is sharp, or has little loss, is the plasmon at 13.57 eV.", "Up to 8 eV, the mean ε₂ of the transitions between bands has a local peak of 21 at 2.2 eV. For light polarised across c, the ε₂ of the transitions between bands is already over 1 at 0.3 eV, the lowest energy that is looked at, so no onset is given. A clear window, in which it stays under 1 just above the plasmon, is looked for only where the plasmon lies under 5 eV.", "At 633 nm, depending on the polarisation, it reflects 47% across c and 41% along c, a contrast of 6 points.", "Between 0.5 and 5 eV, a small sphere of it in water absorbs with its most prominent peak at 1.48 eV, where its cross-section for each volume is 10 μm² per μm³ and ε is 2.3 + 12i for the polarisation that absorbs most. By 5 eV that cross-section has risen further, to 60. The sphere's plasmon needs ε₁ near −3.5 and a small ε₂.", "From 3.28 eV to 3.88 eV, ε₁ is negative for one polarisation and positive for another, and that is the widest of several such stretches. But to count as hyperbolic it has to be larger in size than ε₂ in both, and no such range is 0.05 eV wide. Within that stretch it comes nearest at 3.76 eV, where ε is 0.81 + 13i across c and −2.2 + 11i along c."]}, "run_times": {"this_property": ["r²SCAN single point with independent-particle optics (8 atoms, 576 k-points, 128 bands, k·p interpolation between the k-points): 1.8 min on 4 vCPUs (AMD EPYC)."]}}